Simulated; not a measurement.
{"formula": "Cr3FeB2", "space_group": "Fmm2", "property": "phonon-limited electrical resistivity", "method": {"name": "An attempt at harmonic phonons and their coupling to each spin's electrons by linear response in PBEsol, without spin–orbit coupling, and then at the Boltzmann equation with the spins held as they came out, whose result our own script scales to the converged plasma energies", "program": "dft"}, "notes": ["Magnons and disorder of the spins are left out. They add to the resistivity and mix the two spins' currents, the more so the nearer the ordering temperature is, which isn't calculated here.", "These numbers are for spins that are held in order, which can itself make directions differ. If the real crystal orders only below 300 K, or not at all, then at 300 K its current isn't polarised, and any disordered moments may scatter more than the phonons do.", "It's in PBEsol since we don't run r²SCAN's linear response on magnets.", "The remaining notes are on the crystal's structure and ground state.", "r²SCAN puts the magnetic metals Cr, Fe and Co too low in energy beside many of their compounds, so one that has been made can seem unstable, most of all where that element is among its competing phases.", "r²SCAN can give a metal moments that are too large, or that the real one lacks, and can choose the wrong order."], "caution": "Some of these results are doubtful; see the notes after them.", "structure": {"cell": {"a": 4.229, "b": 7.195, "c": 7.239}, "sites": [["Cr", "4a", 0, 0, 0], ["Cr", "8c", 0, 0.1614, 0.3334], ["Fe", "4a", 0, 0, 0.6661], ["B", "8b", 0.25, 0.25, 0.0838]], "relaxed_in": "r²SCAN", "starting_structure": "a calculated one from the Open Quantum Materials Database"}, "values": {"resistivity_300K_microohm_cm": null}, "ground_state": {"method": "r²SCAN", "program": "dft", "energy_above_hull_meV_per_atom": 98, "magnetic_order": "ferrimagnetic"}, "notes_on_the_results": {"notes": ["No value is given. PBEsol loses or turns 82% of its moments, so the response would be of another state than the ground state's. Either state may be the real one.", "Its moments change by 100% with the smearing and k-points of the linear response, so they are too fragile for it. The run's numbers follow all the same. They may be far off.", "The DFT code relaxed the crystal again in PBEsol, starting from the ground state's magnetic order, where its volume is 3.1% smaller. The moments within its atoms' spheres are 84% below the ground state's, and its net moment is 0.50 μB per formula unit, against the ground state's 1.28. Linear response gave its harmonic phonons and their coupling to each spin's electrons, on a mesh that stands for a supercell 12 Å wide.", "With the spins held as they came out, the Boltzmann equation gives a perfect crystal 42.3 μΩ cm from phonons at 300 K, as the inverse of its mean conductivity. It is 23.7 along a, 71.7 along b and 67.2 along c. The mean free path, weighted by the current, is 2.32 nm. That is so short that a real crystal's resistivity would begin to saturate.", "Carriers, in PBEsol: those of each spin have a plasma energy of 2.48 eV and 0.51 states per eV per atom, with λ = 0.46 and λ_tr = 0.50. λ_tr counts each collision by how much it turns the current.", "The two spins conduct alike along every direction, so the current isn't polarised.", "By Drude's formula, the resistivity is scaled from the plasma energies on the Fermi surface's mesh to the converged ones. On half as many points along each axis of that mesh, it differs by up to 4%. For any spin that carries much of the current, the full mesh's density of states is within 3% of the converged one. The phonons' own mesh wasn't refined. The phonons were calculated directly at none of the wavevectors that would double the primitive cell, so an instability there could be missed."], "on_the_method": {"known_error": "It leaves out magnons and disorder of the spins, and in our tests it gave 0.24 to 0.79 times the measured resistivities of seven magnets that are ordered at 300 K, and Fe's current a polarisation of 21%, against 77% measured in a film (arXiv:2412.20531). Those runs had passed the checks that this one failed."}}, "run_times": {"this_property": ["PBEsol single point, 2 runs (6 atoms, spin-polarised): 10 s (192 k-points) and 42 s (12×12×12 k-mesh) on 4 vCPUs (Intel Xeon).", "PBEsol relaxation (6 atoms, 9×9×9 k-mesh, spin-polarised, 6 steps): 24 s on 16 vCPUs (Intel Xeon).", "PBEsol DFPT electron–phonon coupling with its ground state and Boltzmann resistivity (6 atoms, 9×9×9 k-mesh, 3×3×3 q-mesh, 20×20×20 fine k- and q-mesh, spin-polarised): 71 min on 60 vCPUs (Intel Xeon).", "Together these used 72 vCPU-hours."]}}